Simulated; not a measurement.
{"title": "Diffusion of K through CoSi₂, by Si vacancies", "series": ["Guests in CoSi₂, on the Si site", "K in silicides, on a non-metal's site"], "method": "Plane-wave PAW DFT in our DFT code, in a neutral periodic cell of the ideal crystal, of fixed size, at 0 K, with no zero-point energy or spin–orbit coupling. The learned potential PET-OMat-S 1.0 proposed starting structures, and gives none of the values. r²SCAN relaxed them with quicker settings: a 2×2×2 k-mesh, a smearing of 0.2 eV, coarser grids, larger cores for a host's late metals, and plane waves that fade out around 390 eV. r²SCAN's energies are single points at those structures, on a 5×5×5 mesh (interpolated from a coarser one) with that cutoff at 510 eV and a search for lower electronic and magnetic states, and are extrapolated from a smearing of 0.1 eV to none. PBEsol, RPBE and optB86b-vdW gave single points on the coarse mesh, with spin only where r²SCAN has moments and with those structures stretched to each one's own lattice, and take r²SCAN's correction for the mesh.", "search": "The potential found 19 forms and tried 121 paths between them. r²SCAN then made 17 relaxations, screened the saddles that could matter by single points, and made 11 climbing-image elastic bands, from bent starts. No saddle's vibrations were calculated. The search allows one vacancy, within 4.8 Å of the guest, and at most one host atom on a wrong site, so it leaves out clusters of vacancies. This is diffusion through the perfect lattice, while in a real film grain boundaries are often much faster.", "definitions": "The migration barrier is the highest saddle of the lowest path found on which the guest can travel without end, over the defect's lowest form. The pair has to travel as a whole, so the vacancy must also get round the guest, or leave it and come back. A binding energy is positive where the two attract. The activation energies are the highest saddle over the lone guest on its site, with and without the cost of making the vacancy, and hold at low temperature while few guests are paired. But where a vacancy costs less than the binding energy, most guests on these sites are paired in equilibrium, so the one with equilibrium vacancies counts from the pair, and equals the migration barrier. Clusters aren't allowed for. A guest that prefers another sort of site has to pay that difference too. A removed host atom goes to a reservoir at either of two limits. Each is where the host meets that pure element (hexagonal close-packed Co; diamond-cubic Si) or, if that comes first, where the other element's vacancies cost nothing. Each method has its own limits, which are named as in r²SCAN. These are outer bounds, which ignore antisites, the host's other compounds and any that the guest would form. A relaxation volume is by how much the defect would swell a free crystal, and directions are on the conventional cell's three axes.", "known_errors": "Against measurements, the main method's activation energies with equilibrium vacancies, taken at a pure element's chemical potential or midway between the two and not at these records' narrower limits, were 51% off on average (2.25 eV, and at worst 101% too high, for Mo in MoSi₂) for 10 cases in TiC, ZrC, NbC, NiAl, MoSi₂, TiSi₂, CoSi₂ and TiN, and 9 were too high. That misses our mark for the values. The other functionals erred alike. The cell's size and the search's limits explain a part. The rest, which wasn't tested, is probably that real samples are off stoichiometry, and diffuse by clusters of defects or along boundaries. So diffusion in a real film may be many decades faster. The barrier wasn't checked apart from the other terms. In tests, a final mesh 1.6 times as dense moved 9 barriers by 0.01 eV on average (0.4% of their size, and 0.03 eV at most), and 21 vacancies' formation energies by 0.03 eV on average (1.4% of their size, and 0.13 eV at most). Cells of twice the size moved 14 barriers by 0.09 eV on average (3.0% of their size, and 0.39 eV at most), and 12 vacancies' formation energies by 0.07 eV on average (2.3% of their size, and 0.29 eV at most). VASP in our DFT code's place moved 7 barriers by 0.01 eV on average (0.3% of their size, and 0.02 eV at most), and 4 vacancies' formation energies by 0.01 eV on average (0.3% of their size, and 0.02 eV at most). The search can miss a lower path or form. Of 53 routes that a test searched again, twice as hard and with other potentials, 4 ended with a saddle or a resting form over 0.1 eV lower, and 2 with one that much higher, by up to 23% of the barrier. Binding energies are less sure in proportion. The denser mesh moved 7 of them by 0.03 eV on average (9% of their size, and 0.06 eV at most), and the larger cells moved 10 by 0.04 eV (10%, and 0.14 eV at most).", "doubts": ["Some of these results are doubtful; see the notes after them."], "host": {"name": "CoSi₂", "structure": "fluorite", "space_group": "Fm-3m (225)", "r²SCAN lattice constants, Å": [5.316, 5.316, 5.316], "r²SCAN bulk modulus, GPa": 197, "supercell": "192 sites, at least 15.04 Å from their images", "formation energy, eV per atom": {"r²SCAN": -0.41, "PBEsol": -0.58, "RPBE": -0.41, "optB86b-vdW": -0.45}, "r²SCAN mean Bader charges, e": {"Co": -1.16, "Si": 0.58}, "r²SCAN chemical potentials, in eV from the pure elements'": {"Co-rich": {"Co": 0.0, "Si": -0.62}, "Si-rich": {"Co": -1.23, "Si": 0.0}}}, "values": {"migration barrier, eV": {"r²SCAN": 3.58, "PBEsol": 3.39, "RPBE": 3.08, "optB86b-vdW": 3.14}, "vacancy's formation energy, eV": {"against pure Si": {"r²SCAN": 2.34, "PBEsol": 2.58, "RPBE": 2.0, "optB86b-vdW": 2.21}, "Co-rich": {"r²SCAN": 1.73, "PBEsol": 1.71, "RPBE": 1.38, "optB86b-vdW": 1.54}, "Si-rich": {"r²SCAN": 2.34, "PBEsol": 2.58, "RPBE": 2.0, "optB86b-vdW": 2.21}}, "activation energy with equilibrium vacancies, eV": {"Co-rich": {"r²SCAN": 3.58, "PBEsol": 3.39, "RPBE": 3.08, "optB86b-vdW": 3.14}, "Si-rich": {"r²SCAN": 3.58, "PBEsol": 3.39, "RPBE": 3.08, "optB86b-vdW": 3.14}}, "binding energy of the lowest pair, eV": {"r²SCAN": 4.06, "PBEsol": 3.85, "RPBE": 3.61, "optB86b-vdW": 3.5}, "activation energy at a fixed concentration of vacancies, eV": {"r²SCAN": -0.48, "PBEsol": -0.46, "RPBE": -0.53, "optB86b-vdW": -0.35}, "directions": "That barrier is for travel in all three dimensions.", "agreement": "r²SCAN, PBEsol, RPBE and optB86b-vdW put the migration barrier from 3.08 to 3.58 eV, a spread of 14% of r²SCAN's value."}, "rates": {"about": "Each is log₁₀ of a rate in s⁻¹, as ν exp(−E/kT) with that functional's energy. ν is 6.5 THz, the frequency in a sine-shaped well of the limiting hop's r²SCAN height, length and mass. That leaves out the entropy and the number of equivalent hops, which can add two or more decades, and an error of 0.1 eV is 0.75 decades at 400 °C.", "one pair's passages over the highest saddle": {"100 °C": {"r²SCAN": -35.6, "PBEsol": -32.9, "RPBE": -28.8, "optB86b-vdW": -29.6}, "400 °C": {"r²SCAN": -14.0, "PBEsol": -12.5, "RPBE": -10.2, "optB86b-vdW": -10.7}, "800 °C": {"r²SCAN": -4.0, "PBEsol": -3.1, "RPBE": -1.6, "optB86b-vdW": -2.0}}}, "the lowest form, in r²SCAN": {"form": "The guest lies off the sites, 1.29 Å from the nearest. Empty or shared sites: Si (1.3 Å from the guest), Si (1.4 Å from the guest), Co (1.9 Å from the guest), Co (1.9 Å from the guest). An atom of Co (3.3 Å from the guest) lies off the sites, 2.3 Å from an atom of Si. An atom of Co (3.3 Å from the guest) lies off the sites, 2.3 Å from an atom of Si.", "guest's nearest atoms' distances, Å": {"Si": [3.09, 3.09, 3.1, 3.1, 3.11, 3.11, 3.11, 3.11, 3.89, 3.89, 3.98, 3.98, 3.98, 4.01, 4.01], "Co": [3.19, 3.19, 3.26, 3.27, 3.29, 3.29]}, "guest's Bader charge, e": 0.68, "guest's Bader volume, Å³": 15.8, "guest's moment, μB": 0.0, "relaxation volume, Å³": 6.3, "atoms around the guest (x y z from it, Å)": "Si -1.41 0.02 2.75; Si -1.41 2.75 0.02; Si -1.41 -0.03 -2.76; Si -1.41 -2.76 -0.03; Si 1.46 -2.75 -0.09; Si 1.46 0.09 2.75; Si 1.46 -0.09 -2.75; Si 1.46 2.75 0.09; Co -2.60 1.30 1.30; Co -2.61 -1.30 -1.30; Co 2.71 -1.28 -1.28; Co 2.72 1.29 1.28; Co 2.66 -1.38 1.38; Co 2.66 1.38 -1.38"}, "the highest saddle, in r²SCAN": {"on a hop in which": "an atom of Si moves 3.2 Å", "guest's nearest atoms' distances, Å": {"Co": [2.61, 2.82, 2.89], "Si": [2.64, 2.78, 2.82, 3.14, 3.17, 3.25, 3.35]}, "guest's Bader charge, e": 0.61, "guest's Bader volume, Å³": 14.9, "guest's moment, μB": 0.0, "relaxation volume, Å³": 12.4, "atoms around the guest (x y z from it, Å)": "Co -1.81 -1.76 0.67; Si 0.23 0.17 2.63; Si 2.58 -0.56 -0.89; Co 1.01 -1.69 -2.02; Si -0.59 2.62 -0.87; Co -1.76 1.07 -2.02; Si -0.36 -3.05 -0.66; Si -3.08 -0.30 -0.66; Si -0.40 2.48 2.06; Si -0.38 -0.31 -3.31; Si 2.30 2.44 -0.74"}, "path": {"about": "Energies here are r²SCAN's with the quicker settings, over form A, which is the lowest with the final ones. These hops can be repeated without end, and each round advances the guest by 1.88 Å along [1 0 -1] on average.", "forms": {"A": {"energy, eV": 0.0, "form": "The guest lies off the sites, 1.29 Å from the nearest. Empty or shared sites: Si (1.3 Å from the guest), Si (1.4 Å from the guest), Co (1.9 Å from the guest), Co (1.9 Å from the guest). An atom of Co (3.3 Å from the guest) lies off the sites, 2.3 Å from an atom of Si. An atom of Co (3.3 Å from the guest) lies off the sites, 2.3 Å from an atom of Si."}, "B": {"energy, eV": 0.79, "form": "The guest lies off the sites, 1.33 Å from the nearest. Empty or shared sites: Si (1.3 Å from the guest), Si (1.4 Å from the guest), Co (1.5 Å from the guest). An atom of Co (3.1 Å from the guest) lies off the sites, 2.29 Å from an atom of Si."}, "C": {"energy, eV": 0.35, "form": "The guest lies off the sites, 1.32 Å from the nearest. Empty or shared sites: Si (1.3 Å from the guest), Si (1.3 Å from the guest), Co (1.8 Å from the guest), Co (1.9 Å from the guest). An atom of Co (3.3 Å from the guest) lies off the sites, 2.31 Å from an atom of Si. An atom of Co (3.9 Å from the guest) lies off the sites, 2.29 Å from an atom of Si."}, "D": {"energy, eV": 1.06, "form": "The guest lies off the sites, 1.41 Å from the nearest. Empty or shared sites: Si (1.4 Å from the guest), Si (1.4 Å from the guest), Co (1.4 Å from the guest). An atom of Co (3.5 Å from the guest) lies off the sites, 2.3 Å from an atom of Si."}, "E": {"energy, eV": 2.59, "form": "The guest lies off the sites, 1.16 Å from the nearest. Empty or shared sites: Si (1.2 Å from the guest), Co (1.2 Å from the guest), Si (2.8 Å from the guest). An atom of Co (3.4 Å from the guest) lies off the sites, 2.31 Å from an atom of Si."}, "F": {"energy, eV": 2.8, "form": "The guest lies off the sites, 1.11 Å from the nearest. Empty or shared sites: Si (1.1 Å from the guest), Co (1.2 Å from the guest), Si (3.5 Å from the guest). An atom of Co (3.4 Å from the guest) lies off the sites, 2.33 Å from an atom of Si."}}, "hops": [{"from": "A", "to": "B", "in which": "an atom of Co moves 2.63 Å", "top, eV": 1.84}, {"from": "B", "to": "C", "in which": "an atom of Co moves 2.28 Å", "top, eV": 1.7}, {"from": "C", "to": "D", "in which": "an atom of Co moves 2.62 Å", "top, eV": 2.26}, {"from": "D", "to": "E", "in which": "an atom of Si moves 3.2 Å", "top, eV": 3.63}, {"from": "E", "to": "F", "in which": "an atom of Si moves 2.75 Å", "top, eV": 3.46}, {"from": "F", "to": "E", "in which": "an atom of Si moves 2.75 Å", "top, eV": 3.46}, {"from": "E", "to": "D", "in which": "an atom of Si moves 3.2 Å", "top, eV": 3.63}, {"from": "D", "to": "C", "in which": "an atom of Co moves 2.62 Å", "top, eV": 2.26}, {"from": "C", "to": "B", "in which": "an atom of Co moves 2.28 Å", "top, eV": 1.7}, {"from": "B", "to": "A", "in which": "an atom of Co moves 2.63 Å", "top, eV": 1.84}]}, "notes_on_the_results": {"doubts": ["A host atom's hop limits the path, and atoms can take wrong sites well under its top. Cycles with two host atoms on wrong sites weren't tried, so the barrier is an upper bound.", "The host's atoms are arranged otherwise in the lowest pair than round the lone vacancy. The other methods take r²SCAN's choice for each, which may itself make their binding energies differ."]}, "run_times": ["r²SCAN relaxation of the perfect supercell, in our DFT code (192 atoms): 121 s on 16 vCPUs (AMD EPYC).", "r²SCAN single points at the full cutoff, on the fine mesh with a search for lower electronic states, and on the coarse mesh, in our DFT code, 2 runs (191 to 192 atoms): 898 to 1,051 s each on 32 vCPUs (AMD EPYC).", "single points in PBEsol, RPBE, optB86b-vdW, in our DFT code, 2 runs (191 to 192 atoms): 211 to 218 s each on 8 vCPUs (AMD EPYC).", "relaxations of a reference crystal or molecule in each functional, in our DFT code, 8 runs (2 to 8 atoms): 6 to 29 s each on 8 vCPUs (AMD EPYC).", "a search for forms and paths with the learned potential PET-OMat-S 1.0, which only proposes structures (191 atoms): 3,127 s on 8 vCPUs (AMD EPYC).", "a stretch of the search for the lowest path, which is many r²SCAN relaxations and elastic bands, in our DFT code (191 atoms): 377 s on one H100.", "r²SCAN single points at the full cutoff, on the fine mesh with a search for lower electronic states, and on the coarse mesh, in our DFT code, 4 runs (191 to 192 atoms): 64 to 71 s each on one H100.", "single points in PBEsol, RPBE, optB86b-vdW, in our DFT code, 2 runs (191 to 192 atoms): 15 to 33 s each on one H100.", "a search for single sites' forms with the learned potential PET-OMat-S 1.0, which only proposes structures, 2 runs (191 to 192 atoms): 69 to 312 s each on 4 vCPUs (AMD EPYC, Intel Xeon).", "r²SCAN relaxations of one site, in our DFT code, 2 runs (191 to 192 atoms): 164 to 213 s each on 8 vCPUs (AMD EPYC, AMD EPYC 9755)."]}